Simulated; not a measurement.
{"material": "amorphous Ti₀.₉Sn₀.₁O₁.₇₁N₀.₁₉ on GaN", "family": "amorphous insulators on GaN and silicon carbide", "design": {"channel": "GaN", "host": "Ti", "guest": "Sn", "share": 0.1, "nitrogen": 0.1}, "what": "one cell of amorphous Ti₀.₉Sn₀.₁O₁.₇₁N₀.₁₉", "formula": "Sn4Ti33N8O62", "method": "Quenched from the melt with the learned potential PET-MAD, which also gave the vibrations, and relaxed with its cell in r²SCAN (our DFT code). The gap with vibrations is from one snapshot, so its difference from the gap at rest is noisy. A gap is at Γ. It passes over one filled level for every 20 anions, and up to as many empty ones that are spread over fewer than ten atoms. The optical permittivity is from r²SCAN in VASP.", "check_against_measurements": {"summary": "Barriers for holes were compared with 18 photoemission values from three groups, mostly of simple oxides on GaN. A change of insulator within one group's values was 0.63 eV off, against 1.03 eV for predicting no change, but among the metal oxides alone it was hardly better than predicting no change. Barriers for electrons failed the same check (1.6 eV off, no better than no change), and oxynitrides, the interface's own dipole and the other properties are unchecked.", "properties": {"barrier for holes": {"bar": "missed, with an error in a change of 0.63 eV, where 0.5 was allowed and predicting no change gives 1.03", "least_change_taken_as_resolved": "0.65 eV"}}, "failed": {"barrier for electrons": "an error in a change of 1.63 eV, against a bar of 0.50 and 1.60 for predicting no change"}}, "known_limit": "Against 12 measured cases on GaN and SiC, ten of this method's conduction edges were within about 0.8 eV, as often high as low. MgO's was about 3 eV too low, and that of an oxide of Al and Ti 1.5 eV too high. So a change in the barrier for electrons between insulators was no better than predicting none.", "caveats": ["By our own rule, a cell is partly crystallised if its cations' strongest Bragg peak is over half a perfect crystal's. Glassy ones have 0.15 to 0.4 of it, and some lie between.", "The hybrid's gaps of these glasses can miss those of real films by about 2 eV either way. Silica's is 9.9 eV against a measured 8.9 (Afanas'ev and Stesmans, 2000), and MgO's barriers on GaN are 2.3 eV for holes and 0.1 for electrons, against a measured 1.2 and 2.8 (Supardan and colleagues, 2019)."], "quench_ps": 14.7, "partly_crystallised": false, "gap_ev": {"r2scan": 2.664, "hse06": 3.699, "dielectric_dependent_pbe0": 3.954, "dielectric_dependent_pbe0_with_vibrations": 3.715}, "cations": {"Sn": {"anions_around": 5.0, "median_bond_angstrom": 2.086}, "Ti": {"anions_around": 5.485, "median_bond_angstrom": 1.94}}, "largest_force_left_ev_angstrom": 0.087, "structure_from_learned_potential": {"lattice_angstrom": [[11.131, 0.0, 0.0], [0.0, 11.131, 0.0], [0.0, 0.0, 11.131]], "sites_fractional": [["O", 0.2956, 0.1256, 0.1883], ["Ti", 0.2859, 0.1559, 0.724], ["O", 0.1388, 0.1258, 0.7972], ["O", 0.0701, 0.5567, 0.7586], ["Ti", 0.13, 0.0677, 0.4705], ["Ti", 0.5167, 0.2156, 0.9126], ["Ti", 0.9106, 0.5926, 0.7605], ["Ti", 0.5524, 0.6501, 0.7559], ["Ti", 0.2735, 0.65, 0.842], ["Ti", 0.4033, 0.912, 0.8664], ["O", 0.1432, 0.4097, 0.5063], ["O", 0.5104, 0.0408, 0.9172], ["O", 0.5084, 0.0355, 0.3238], ["O", 0.2344, 0.9386, 0.9463], ["O", 0.7288, 0.693, 0.386], ["O", 0.0549, 0.9606, 0.3706], ["O", 0.8481, 0.6985, 0.8888], ["Ti", 0.2991, 0.8447, 0.0832], ["O", 0.2724, 0.9546, 0.4506], ["O", 0.2066, 0.7313, 0.4956], ["O", 0.8448, 0.977, 0.6214], ["O", 0.8946, 0.305, 0.4563], ["O", 0.6684, 0.4485, 0.4372], ["Ti", 0.6772, 0.7006, 0.2281], ["O", 0.4395, 0.8233, 0.5506], ["N", 0.6567, 0.0923, 0.1435], ["O", 0.6234, 0.6102, 0.8981], ["O", 0.8522, 0.2044, 0.0025], ["O", 0.0076, 0.1346, 0.5547], ["N", 0.1264, 0.4984, 0.2753], ["O", 0.0384, 0.1121, 0.148], ["O", 0.9508, 0.8581, 0.0735], ["Ti", 0.1816, 0.4698, 0.108], ["Ti", 0.137, 0.4197, 0.8251], ["Ti", 0.5105, 0.4419, 0.0554], ["O", 0.9972, 0.8339, 0.7863], ["O", 0.4559, 0.399, 0.9089], ["N", 0.4389, 0.2213, 0.7629], ["O", 0.6675, 0.8554, 0.1785], ["Ti", 0.9553, 0.8594, 0.6324], ["O", 0.7371, 0.9242, 0.9452], ["Ti", 0.0205, 0.4006, 0.3949], ["O", 0.2986, 0.731, 0.2252], ["O", 0.8509, 0.9706, 0.2651], ["O", 0.5889, 0.4396, 0.7138], ["O", 0.7529, 0.1205, 0.4201], ["O", 0.25, 0.3476, 0.7346], ["Ti", 0.6146, 0.9628, 0.0501], ["Sn", 0.7877, 0.5747, 0.5096], ["O", 0.2237, 0.5117, 0.9308], ["Ti", 0.5022, 0.4026, 0.4302], ["Ti", 0.4305, 0.387, 0.7376], ["Ti", 0.9553, 0.1773, 0.8794], ["O", 0.8665, 0.2076, 0.7429], ["O", 0.7817, 0.2979, 0.2311], ["Ti", 0.8495, 0.1416, 0.5801], ["Ti", 0.7218, 0.2575, 0.0841], ["O", 0.4081, 0.3683, 0.5594], ["Ti", 0.7004, 0.0062, 0.2994], ["O", 0.5714, 0.2683, 0.3557], ["O", 0.9171, 0.532, 0.3826], ["Ti", 0.7347, 0.3515, 0.7255], ["Ti", 0.9828, 0.6004, 0.2195], ["O", 0.1474, 0.2093, 0.3714], ["N", 0.0663, 0.3889, 0.2279], ["O", 0.5074, 0.8039, 0.7928], ["Ti", 0.4187, 0.6182, 0.2447], ["Ti", 0.1603, 0.2144, 0.189], ["O", 0.3988, 0.5806, 0.7495], ["O", 0.0291, 0.7378, 0.2834], ["Sn", 0.1817, 0.8191, 0.341], ["O", 0.6322, 0.6655, 0.6037], ["N", 0.5184, 0.277, 0.0911], ["O", 0.1091, 0.9329, 0.6136], ["Ti", 0.7628, 0.568, 0.9789], ["Ti", 0.2615, 0.3076, 0.4745], ["O", 0.9832, 0.0119, 0.8952], ["Sn", 0.488, 0.0254, 0.5094], ["Ti", 0.0017, 0.9609, 0.1954], ["Ti", 0.2728, 0.8413, 0.5934], ["O", 0.21, 0.3124, 0.0659], ["O", 0.646, 0.91, 0.45], ["O", 0.4481, 0.905, 0.0741], ["O", 0.8946, 0.705, 0.6095], ["Ti", 0.7432, 0.2894, 0.3888], ["O", 0.0365, 0.3199, 0.8937], ["N", 0.3199, 0.9873, 0.7359], ["Ti", 0.887, 0.8659, 0.9299], ["O", 0.5633, 0.5942, 0.1554], ["N", 0.8305, 0.4804, 0.6585], ["O", 0.3602, 0.3157, 0.341], ["O", 0.6855, 0.4286, 0.049], ["Sn", 0.4573, 0.1822, 0.2357], ["O", 0.4274, 0.5396, 0.3847], ["O", 0.5205, 0.7397, 0.3188], ["O", 0.8079, 0.6274, 0.1432], ["O", 0.7119, 0.2594, 0.5943], ["Ti", 0.5763, 0.7675, 0.4714], ["O", 0.3616, 0.4977, 0.137], ["O", 0.2606, 0.1625, 0.5602], ["Ti", 0.1407, 0.9557, 0.8101], ["O", 0.1693, 0.9069, 0.1807], ["O", 0.8428, 0.4746, 0.8763], ["O", 0.0522, 0.5764, 0.0739], ["O", 0.6634, 0.2585, 0.8773], ["O", 0.2245, 0.779, 0.7458], ["N", 0.3349, 0.7362, 0.9604]]}, "structure_after_r2scan": {"lattice_angstrom": [[10.98, 0.058, 0.223], [0.058, 11.28, -0.251], [0.223, -0.251, 10.954]], "sites_fractional": [["O", 0.3081, 0.1267, 0.212], ["Ti", 0.2782, 0.1585, 0.7156], ["O", 0.1475, 0.1232, 0.8242], ["O", 0.0782, 0.5674, 0.7666], ["Ti", 0.1454, 0.0794, 0.4559], ["Ti", 0.5058, 0.2255, 0.9221], ["Ti", 0.9137, 0.6012, 0.7504], ["Ti", 0.5551, 0.6625, 0.7639], ["Ti", 0.2424, 0.6389, 0.8262], ["Ti", 0.4063, 0.9344, 0.8573], ["O", 0.12, 0.4277, 0.5], ["O", 0.5005, 0.0525, 0.9305], ["O", 0.519, 0.0335, 0.3518], ["O", 0.2497, 0.926, 0.9381], ["O", 0.724, 0.6806, 0.3832], ["O", 0.0486, 0.9817, 0.3551], ["O", 0.8508, 0.6938, 0.8885], ["Ti", 0.2876, 0.8218, 0.0735], ["O", 0.2586, 0.9385, 0.4402], ["O", 0.1157, 0.7747, 0.5134], ["O", 0.877, 0.9749, 0.5962], ["O", 0.8972, 0.2757, 0.4441], ["O", 0.6618, 0.4402, 0.449], ["Ti", 0.6839, 0.7006, 0.2259], ["O", 0.4235, 0.798, 0.5514], ["N", 0.6346, 0.0829, 0.1492], ["O", 0.6267, 0.6149, 0.9037], ["O", 0.8514, 0.1954, 0.0063], ["O", 0.0326, 0.1454, 0.5624], ["N", 0.147, 0.5076, 0.2583], ["O", 0.0641, 0.1258, 0.1262], ["O", 0.9486, 0.869, 0.066], ["Ti", 0.1977, 0.4706, 0.089], ["Ti", 0.1174, 0.4064, 0.8009], ["Ti", 0.52, 0.4438, 0.0755], ["O", 0.0011, 0.8242, 0.7775], ["O", 0.4743, 0.4073, 0.9257], ["N", 0.407, 0.2422, 0.7798], ["O", 0.6773, 0.8577, 0.1773], ["Ti", 0.9822, 0.8469, 0.6126], ["O", 0.7293, 0.9187, 0.9354], ["Ti", 0.0149, 0.3803, 0.3867], ["O", 0.2941, 0.7363, 0.2403], ["O", 0.8519, 0.0147, 0.2423], ["O", 0.5919, 0.433, 0.7231], ["O", 0.7352, 0.1098, 0.4359], ["O", 0.186, 0.31, 0.6821], ["Ti", 0.6039, 0.9493, 0.0459], ["Sn", 0.7843, 0.5704, 0.5073], ["O", 0.2537, 0.4625, 0.8676], ["Ti", 0.4824, 0.4124, 0.4468], ["Ti", 0.431, 0.4105, 0.7604], ["Ti", 0.9653, 0.1773, 0.8823], ["O", 0.8804, 0.2124, 0.7453], ["O", 0.7627, 0.2881, 0.2423], ["Ti", 0.8697, 0.14, 0.577], ["Ti", 0.718, 0.2574, 0.0877], ["O", 0.3878, 0.3959, 0.5852], ["Ti", 0.6979, 0.996, 0.2928], ["O", 0.5548, 0.2608, 0.3875], ["O", 0.9069, 0.5101, 0.3693], ["Ti", 0.748, 0.3575, 0.7322], ["Ti", 0.99, 0.5742, 0.2123], ["O", 0.141, 0.2263, 0.3722], ["N", 0.0859, 0.3983, 0.2237], ["O", 0.511, 0.8141, 0.7989], ["Ti", 0.4189, 0.63, 0.2605], ["Ti", 0.1811, 0.2262, 0.1852], ["O", 0.4056, 0.5913, 0.7592], ["O", 0.0193, 0.7207, 0.2723], ["Sn", 0.1523, 0.8202, 0.3381], ["O", 0.6316, 0.6629, 0.6061], ["N", 0.5237, 0.2811, 0.1065], ["O", 0.1165, 0.9603, 0.6403], ["Ti", 0.7651, 0.5633, 0.9758], ["Ti", 0.2452, 0.3209, 0.5003], ["O", 0.9769, 0.0087, 0.8862], ["Sn", 0.563, 0.0613, 0.5342], ["Ti", 0.0067, 0.9861, 0.1791], ["Ti", 0.2753, 0.8636, 0.5962], ["O", 0.2494, 0.3103, 0.0656], ["O", 0.6541, 0.8983, 0.4605], ["O", 0.4514, 0.8648, 0.0473], ["O", 0.8891, 0.6984, 0.611], ["Ti", 0.7301, 0.2845, 0.4071], ["O", 0.0425, 0.3201, 0.9108], ["N", 0.3301, 0.99, 0.7185], ["Ti", 0.8858, 0.8627, 0.9226], ["O", 0.5718, 0.5914, 0.1676], ["N", 0.8387, 0.477, 0.6491], ["O", 0.35, 0.3445, 0.3661], ["O", 0.6982, 0.4235, 0.0501], ["Sn", 0.4772, 0.1667, 0.2452], ["O", 0.4398, 0.5618, 0.4035], ["O", 0.522, 0.7553, 0.3136], ["O", 0.8119, 0.6268, 0.134], ["O", 0.7246, 0.2584, 0.6005], ["Ti", 0.5709, 0.7648, 0.4735], ["O", 0.3695, 0.5137, 0.1384], ["O", 0.2829, 0.1574, 0.5381], ["Ti", 0.1343, 0.9544, 0.8106], ["O", 0.1614, 0.8989, 0.1694], ["O", 0.847, 0.4701, 0.8627], ["O", 0.0525, 0.5445, 0.0516], ["O", 0.6565, 0.2494, 0.8795], ["O", 0.2333, 0.7774, 0.7383], ["N", 0.2549, 0.689, 0.9805]]}, "run_times": ["r²SCAN and HSE06 on the channel's crystal in our DFT code (4 atoms): 11 s on 16 vCPUs (Intel Xeon).", "melt, quench and vibrations of the glass with PET-MAD, 6 runs (107 atoms): 1,695 to 3,002 s each on 4 vCPUs (AMD EPYC).", "r²SCAN relaxation of the glass in our DFT code, 6 runs (107 atoms): 358 to 1,811 s each on 16 vCPUs (Intel Xeon).", "levels of the glass in our DFT code, once with HSE06 and twice with dielectric-dependent PBE0, 6 runs (107 atoms): 450 to 1,489 s each on 16 vCPUs (Intel Xeon).", "melt and quench of the insulator on the channel with PET-MAD, 10 runs (290 atoms): 1,040 to 1,725 s each on 16 vCPUs (AMD EPYC).", "r²SCAN relaxation of the stack in our DFT code, 10 runs (380 atoms): 795 to 1,694 s each on 16 vCPUs (Intel Xeon)."]}